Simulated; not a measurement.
{"material": "amorphous Zn₅₉In₂₂Sn₁₂Ga₇ oxide", "family": "amorphous oxide semiconductors", "design": {"base": "Zn", "second": "Sn", "second_percent": 12, "third": "In", "third_percent": 22, "fourth": "Ga", "fourth_percent": 7}, "nominal_atomic_percent": {"Ga": 3.09, "In": 9.71, "O": 55.85, "Sn": 5.3, "Zn": 26.05}, "method": "One cell of this glass, which learned potentials quenched from the melt and DFT then relaxed. One cell's values scatter about the glass's. Springs kept the hot anions from pairing. So fast a quench leaves more disorder than a real glass has, and the composition may really crystallise or unmix. VASP then calculated the cells in r²SCAN+rVV10 at one k-point, without spin. A cell counts as relaxed if no force is over 0.15 eV/Å. A learned potential proposes how the ions follow a strain or a field, and directions in which it slides are pinned. That can leave one cell's modulus a fifth too high. The moduli are Voigt's averages, an upper bound. Neighbours are counted within 1.32 times the cation's usual distance to its three nearest anions, and their means are over the cations. The mean bond length averages each kind of bond's median. The formation energy is from the elements' crystals and molecules, whose runs had their own cutoff and k-meshes, with no correction. The electrons' responses are plain r²SCAN's. ε∞ is from our DFT code, by perturbation theory on a 3×3×3 mesh, with the cells as VASP had relaxed them. The ions' part of κ is VASP's, with Born charges from a finite field at one k-point. The spectrum is VASP's, of independent electrons on a 3×3×3 mesh, with the empty bands raised by HSE06's shift. Tauc's line is fitted where α is 30,000 to 200,000 per cm, and no gap is given where it ends well below the cells' lowest transitions. The index is at 633 nm, from our DFT code's ε∞, with that spectrum's dispersion.", "check_against_measurements": {"summary": "Against measurements on dense films and bulk glasses of oxides and oxynitrides, this method's mean error, and its root-mean-square error in a change, were: density 1% low and 5% (45 cases); Young's modulus 18% low and 21% (29 cases); index 1% high and 3% (34 cases); dielectric constant κ 3% low and 37% (76 cases); Tauc gap 13% low and 23% (31 cases, and 1 with no value). Over amorphous materials of all sorts, they were 1% high and 2% for 50 bond lengths, and 1% high and 13% for 53 coordination numbers. No formation energy or thermal conductivity was compared. Those cases had ε∞ from VASP's finite field at one k-point, so the index and κ with our DFT code's ε∞ haven't been compared with measurements.", "properties": {"density": {"bar": "met", "least_change_taken_as_resolved": "12%"}, "Young's modulus": {"bar": "missed, with an error in a change of 21% (23% among films), against a bar of 11% and 64% for predicting no change", "least_change_taken_as_resolved": "26%"}, "refractive index": {"bar": "missed, with an error in a change of 4.1% among films, against a bar of 3.5% and 19% for predicting no change", "least_change_taken_as_resolved": "7%"}, "dielectric constant κ": {"bar": "missed, with an error in a change of 37% (45% among films), against a bar of 15% and 90% for predicting no change", "least_change_taken_as_resolved": "57%"}, "mean bond length": {"bar": "missed, with an error in a change of 2.7% among films, against a bar of 2% and 22% for predicting no change", "least_change_taken_as_resolved": "4%"}, "mean coordination number": {"bar": "missed, with an error in a change of 13% (15% among films), against a bar of 10% and 69% for predicting no change", "least_change_taken_as_resolved": "17%"}}}, "atoms_in_the_cell": {"Ga": 3, "In": 9, "O": 53, "Sn": 5, "Zn": 25}, "density_g_per_cm3": 5.824, "youngs_modulus_gpa": 96.817, "mean_coordination": 4.571, "mean_bond_length_angstrom": 2.016, "formation_energy_ev_per_atom": -1.654, "static_dielectric_constant": 12.672, "refractive_index": 2.138, "bulk_modulus_gpa": 97.087, "shear_modulus_gpa": 36.294, "electronic_dielectric_constant": 4.227, "hse06_gap_between_levels_at_gamma_ev": 2.112, "failures": [], "structure_from_the_learned_potential": {"cubic_cell_side_angstrom": 10.735, "positions_angstrom": {"Ga": [[4.522, 2.385, 8.049], [1.505, 5.146, 4.402], [2.616, 2.935, 10.401]], "In": [[2.349, 0.642, 3.195], [8.982, 7.812, 0.478], [2.94, 7.317, 6.65], [0.995, 5.866, 1.379], [0.662, 0.205, 0.39], [10.07, 10.692, 5.723], [5.348, 1.184, 10.697], [8.021, 9.859, 9.165], [0.654, 8.09, 8.83]], "O": [[0.476, 0.162, 7.401], [3.153, 7.753, 4.332], [9.547, 9.98, 0.29], [8.128, 3.307, 6.969], [4.091, 2.845, 0.835], [5.556, 7.358, 2.354], [1.643, 4.515, 10.626], [0.494, 6.77, 3.866], [9.016, 3.934, 9.884], [8.302, 0.012, 7.195], [1.172, 1.878, 9.896], [2.937, 1.45, 6.693], [8.815, 2.218, 2.092], [4.86, 5.902, 10.156], [4.302, 8.514, 9.477], [1.923, 9.677, 1.908], [9.73, 5.909, 6.408], [10.128, 4.671, 1.932], [6.766, 4.401, 1.335], [0.079, 7.135, 0.045], [7.382, 10.013, 2.342], [3.149, 2.496, 3.89], [1.704, 9.571, 9.889], [7.244, 5.87, 8.627], [4.972, 5.06, 3.726], [3.712, 9.295, 6.647], [8.383, 7.057, 2.474], [2.602, 5.3, 5.844], [4.869, 6.571, 7.044], [4.973, 3.357, 6.435], [2.813, 7.112, 1.03], [7.096, 8.207, 10.488], [8.94, 1.537, 4.974], [7.876, 4.724, 4.006], [9.117, 8.858, 5.195], [6.467, 8.88, 7.968], [5.936, 2.899, 9.288], [4.221, 0.077, 4.102], [1.025, 1.613, 1.935], [6.416, 9.117, 4.723], [1.15, 10.273, 4.573], [2.032, 6.477, 8.473], [0.475, 3.534, 7.639], [2.399, 5.081, 2.78], [5.605, 0.923, 6.903], [6.335, 1.816, 4.446], [9.307, 8.196, 8.728], [4.645, 10.189, 1.091], [1.061, 8.289, 6.727], [0.093, 3.956, 4.492], [3.227, 3.549, 8.749], [7.273, 0.614, 10.398], [4.06, 0.869, 9.153]], "Sn": [[5.743, 7.156, 8.863], [4.364, 1.778, 5.316], [3.182, 8.977, 0.368], [7.403, 1.62, 6.328], [6.666, 5.755, 2.774]], "Zn": [[3.002, 5.94, 10.021], [8.759, 6.541, 7.832], [8.387, 0.552, 1.264], [2.072, 10.268, 6.471], [1.336, 1.792, 7.839], [3.775, 6.665, 2.825], [4.769, 5.114, 5.744], [1.518, 8.55, 3.624], [8.602, 3.827, 0.95], [7.914, 2.794, 3.697], [8.002, 8.625, 3.597], [9.561, 5.596, 3.601], [6.143, 0.046, 3.566], [10.644, 2.91, 2.778], [4.69, 10.043, 8.128], [6.115, 8.878, 1.27], [7.407, 9.126, 6.33], [9.851, 3.953, 6.267], [5.518, 4.229, 10.62], [3.867, 3.739, 2.644], [10.437, 7.483, 5.635], [2.04, 4.639, 7.606], [4.529, 8.979, 4.887], [7.527, 3.911, 8.692], [0.062, 3.692, 9.557]]}}, "structure_relaxed_by_dft": {"cubic_cell_side_angstrom": 10.718, "positions_angstrom": {"Ga": [[4.512, 2.374, 8.04], [1.514, 5.121, 4.39], [2.607, 2.92, 10.396]], "In": [[2.35, 0.648, 3.18], [8.961, 7.788, 0.488], [2.942, 7.311, 6.641], [0.993, 5.869, 1.376], [0.657, 0.205, 0.381], [10.053, 10.67, 5.712], [5.335, 1.179, 10.703], [8.016, 9.843, 9.156], [0.648, 8.082, 8.806]], "O": [[0.474, 0.158, 7.383], [3.143, 7.738, 4.342], [9.528, 9.953, 0.287], [8.113, 3.303, 6.94], [4.091, 2.824, 0.851], [5.539, 7.361, 2.37], [1.63, 4.506, 10.617], [0.501, 6.758, 3.84], [8.994, 3.886, 9.857], [8.3, 0.024, 7.196], [1.163, 1.867, 9.867], [2.942, 1.458, 6.695], [8.803, 2.225, 2.092], [4.853, 5.897, 10.163], [4.284, 8.497, 9.454], [1.917, 9.665, 1.901], [9.691, 5.892, 6.366], [10.106, 4.679, 1.926], [6.75, 4.393, 1.346], [0.069, 7.122, 0.03], [7.372, 10.0, 2.339], [3.123, 2.505, 3.894], [1.695, 9.558, 9.865], [7.23, 5.85, 8.629], [4.961, 5.055, 3.724], [3.715, 9.284, 6.635], [8.366, 7.044, 2.471], [2.611, 5.296, 5.836], [4.868, 6.561, 7.05], [4.968, 3.356, 6.427], [2.803, 7.101, 1.031], [7.082, 8.168, 10.472], [8.913, 1.52, 4.946], [7.851, 4.738, 4.015], [9.109, 8.837, 5.186], [6.464, 8.867, 7.965], [5.935, 2.876, 9.281], [4.212, 0.084, 4.093], [1.038, 1.622, 1.911], [6.416, 9.108, 4.728], [1.147, 10.274, 4.558], [2.02, 6.467, 8.451], [0.478, 3.535, 7.625], [2.399, 5.069, 2.761], [5.592, 0.92, 6.897], [6.314, 1.823, 4.431], [9.292, 8.195, 8.671], [4.628, 10.171, 1.098], [1.066, 8.288, 6.708], [0.09, 3.937, 4.477], [3.242, 3.565, 8.755], [7.243, 0.584, 10.401], [4.044, 0.862, 9.16]], "Sn": [[5.742, 7.149, 8.869], [4.355, 1.784, 5.304], [3.171, 8.958, 0.362], [7.392, 1.61, 6.313], [6.644, 5.755, 2.775]], "Zn": [[2.995, 5.915, 9.992], [8.742, 6.524, 7.815], [8.385, 0.561, 1.27], [2.076, 10.25, 6.461], [1.328, 1.787, 7.822], [3.758, 6.655, 2.83], [4.77, 5.115, 5.742], [1.515, 8.544, 3.615], [8.589, 3.846, 0.945], [7.891, 2.811, 3.692], [7.994, 8.613, 3.596], [9.543, 5.589, 3.611], [6.139, 0.049, 3.566], [10.63, 2.908, 2.751], [4.698, 10.033, 8.11], [6.105, 8.867, 1.268], [7.421, 9.095, 6.335], [9.839, 3.931, 6.247], [5.515, 4.219, 10.599], [3.864, 3.733, 2.634], [10.441, 7.462, 5.623], [2.055, 4.622, 7.586], [4.53, 8.964, 4.875], [7.508, 3.897, 8.662], [0.067, 3.694, 9.542]]}}, "run_times": ["r²SCAN response to a field in our DFT code, 4 runs (95 to 102 atoms): 27 to 41 s each on one H100."]}